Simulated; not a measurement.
{"formula": "Sr2Cu4Zn5", "space_group": "C2/m", "property": "optical response and colour of a metal", "method": {"name": "r²SCAN", "program": "dft", "known_error": "In our tests on 21 metals, its reflectance near 633 nm missed the measured one by 4 percentage points in the median, but by 19 to 28 in copper, TiN and AuAl₂, and in an earlier test by 38 in VN."}, "notes": ["The spectrum is that of independent particles, without local fields or spin–orbit coupling. The free electrons' damping isn't calculated, but taken as 0.1 eV. The transitions between bands are smeared by 0.1 eV, and their lifetimes, which would smooth peaks and dips, are left out.", "A reflectance is a flat surface's at normal incidence, and the colour is that of its mirror reflection in daylight. They and ε are means over polarisations. The film is free-standing and has that mean ε, and the sunlight is AM1.5G. The sphere is far smaller than the wavelength, and a value for a range is a mean over photon energy.", "r²SCAN puts the filled d bands of Cu too high, so any transitions from them begin too low, in a true metal by some tenths of an eV.", "The lowest plasmon is taken as the first energy at which ε₁ rises through zero with an ε₂ under 2, or under 5 if that zero is sharp. The strongest peak of energy loss can lie far higher. Over 8 eV ε₁ often grazes zero, so the plasmon can be many eV wide, and another zero could have counted. Its energy hasn't been tested against measurement."], "structure": {"cell": {"a": 12.544, "b": 5.291, "c": 7.932, "beta": 127.4}, "sites": [["Sr", "4i", 0.276, 0, 0.7102], ["Cu", "4i", 0.228, 0, 0.0614], ["Cu", "4i", 0.3869, 0, 0.4397], ["Zn", "2a", 0, 0, 0], ["Zn", "8j", 0.0464, 0.2515, 0.7624]], "relaxed_in": "r²SCAN", "starting_structure": "a calculated one from the Alexandria database"}, "values": {"unscreened_plasma_energy_of_free_electrons_eV": 4.2, "least_unscreened_plasma_energy_over_polarisations_eV": 3.5, "polarisation_of_plasmon_and_onset": "in the direction in which the crystal conducts best", "lowest_plasmon_eV": 10.75, "interband_onset_eV": null, "reflectance_percent": {"450 nm": 62, "550 nm": 74, "633 nm": 76, "650 nm": 76}, "permittivity_at_633_nm": {"ε1": -16, "ε2": 12}, "interband_ε2": {"0.5 eV": 111, "0.75 eV": 69, "1 eV": 48, "1.25 eV": 33, "1.5 eV": 21, "2 eV": 11, "3 eV": 5.5, "5 eV": 3.8}, "plasmonic_quality_−ε1/ε2_at_633_nm": 1.3, "colour_CIELAB": {"L*": 89, "a*": -2, "b*": 9, "C*": 9}, "sunlight_absorbed_by_an_opaque_piece_percent": 26, "daylight_through_a_10_nm_film_percent": 35, "width_of_hyperbolic_range_eV": 0.0, "absorption_of_a_small_sphere_in_water_um2_per_um3": {"400 to 700 nm": 26, "700 to 1350 nm": 3.2}, "mean_interband_ε2_from_800_to_2500_nm": 52}, "ground_state": {"method": "r²SCAN", "program": "dft", "energy_above_hull_meV_per_atom": 92, "magnetic_order": "none"}, "notes_on_the_results": {"notes": ["The free electrons' plasma energy is 4.20 eV (4.5 along b, 4.5 nearly perpendicular to the ab plane and 3.5 at 3° from a). The plasmon is given for light polarised in the direction in which the crystal conducts best. With the transitions between bands, the lowest plasmon lies at 10.75 eV, where that polarisation's ε₁ rises through zero and ε₂, with the free electrons' part, is 0.90.", "For light polarised in the direction in which the crystal conducts best, the ε₂ of the transitions between bands is already over 1 at 0.3 eV, the lowest energy that is looked at, so no onset is given. A clear window, in which it stays under 1 just above the plasmon, is looked for only where the plasmon lies under 5 eV.", "At 633 nm, by axis, ε is −20 + 9.8i at 57° from c, −14 + 14i at 19° from a and −14 + 13i along b. Depending on the polarisation, the reflectance runs from 73 to 83%, a contrast of 10 points.", "The absorption of a small sphere of it in water has no strong, clear peak between 0.5 and 5 eV, but rises to 130 μm² per μm³ by 5 eV. The sphere's plasmon needs ε₁ near −3.5 and a small ε₂."]}, "run_times": {"this_property": ["r²SCAN single point with independent-particle optics (11 atoms, 288 k-points, 144-point k-mesh for the optics, 151 bands, k·p interpolation between the k-points): 36 s on 16 vCPUs (AMD EPYC)."]}}